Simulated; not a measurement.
{"formula": "Mg2Au8Sb", "space_group": "C2/m", "property": "plasma frequency and Fermi velocity", "method": {"name": "r²SCAN", "program": "The DFT code and BoltzTraP2 26.3.1", "known_error": "In our tests on 28 metals, its plasma frequencies missed the measured ones by 13% in the median and were mostly too high, most of all in the magnets Fe and FeSn, at 1.7 and 2.6 times the measured."}, "notes": ["BoltzTraP2 interpolated the bands from 5878 irreducible k-points. The sums over the Fermi surface are at 300 K, without spin–orbit coupling. The plasma frequency is Drude's, unscreened. All electrons are taken to have one mean free path λ, which isn't calculated. Correlations that make electrons heavier are left out."], "structure": {"cell": {"a": 15.108, "b": 4.078, "c": 6.677, "beta": 103.51}, "sites": [["Mg", "4i", 0.2792, 0, 0.3432], ["Au", "4i", 0.1014, 0, 0.4669], ["Au", "4i", 0.1806, 0, 0.9162], ["Au", "4i", 0.3476, 0, 0.7805], ["Au", "4i", 0.4571, 0, 0.2812], ["Sb", "2a", 0, 0, 0]], "relaxed_in": "r²SCAN", "starting_structure": "a calculated one from the Alexandria database"}, "values": {"plasma_frequency_eV": 5.36, "rms_fermi_velocity_1e5_m_per_s": 8.23, "resistivity_times_mean_free_path_1e-16_ohm_m2": 15.0, "lowest_plasma_frequency_eV": 5.13, "highest_plasma_frequency_eV": 5.54, "resistivity_times_mean_free_path_along_best_axis_1e-16_ohm_m2": 14.5, "resistivity_times_mean_free_path_along_worst_axis_1e-16_ohm_m2": 15.8}, "ground_state": {"method": "r²SCAN", "program": "dft", "energy_above_hull_meV_per_atom": 76, "magnetic_order": "none"}, "notes_on_the_results": {"notes": ["The plasma frequency is 5.54 eV along b, 5.42 at 6° from c and 5.13 at 6° from the normal to the bc plane, with a root mean square of 5.36. On their own k-mesh, these sums have 0.30 states per eV and atom at the Fermi level.", "The resistivity times λ is 14.5 × 10⁻¹⁶ Ω m² along b, 14.7 at 4° from the normal to the ab plane and 15.8 at 4° from a, with a harmonic mean of 15.0."]}, "run_times": {"this_property": ["r²SCAN single point with band energies, 17 runs (11 atoms, 225 k-points): from 11 s (bands at 112 k-points) to 44 s (bands at 839 k-points) on 16 vCPUs, summing to 7.4 min.", "BoltzTraP2, band interpolation and Boltzmann transport, 4 runs (11 atoms, 5 bands): from 10 s (112 irreducible k-points) to 38 s (2,240 irreducible k-points) on 4 vCPUs (AMD EPYC), summing to 76 s.", "BoltzTraP2, band interpolation and Boltzmann transport (11 atoms, 5 bands, 5,878 irreducible k-points): 1.8 min on 32 vCPUs (AMD EPYC).", "Together these used 3.0 vCPU-hours."]}}